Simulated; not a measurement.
{"formula": "IrPd3In4", "space_group": "P4/mmm", "property": "Mössbauer parameters", "of": {"nucleus": "193Ir"}, "method": {"name": "r²SCAN", "program": "dft", "known_error": "These runs use's own PAW data, which differ from the ground state's."}, "notes": ["Spin–orbit coupling is left out, which can move the gradients at and beside Ir and In. In our tests it moved some heavy elements' by next to nothing, and Bi's in Bi₂Se₃ by over half."], "structure": {"cell": {"a": 3.152, "c": 13.882}, "sites": [["Ir", "1a", 0, 0, 0], ["Pd", "1b", 0, 0, 0.5], ["Pd", "2g", 0, 0, 0.2499], ["In", "2h", 0.5, 0.5, 0.1238], ["In", "2h", 0.5, 0.5, 0.3755]], "relaxed_in": "r²SCAN", "starting_structure": "a calculated one from the Alexandria database"}, "values": {"sites": {"Ir": {"isomer_shift_mm_per_s": -1.38, "quadrupole_splitting_mm_per_s": 0.24, "Vzz_1e21_V_per_m2": 1.54, "asymmetry": 0, "Vzz_axis": "along c"}}}, "ground_state": {"method": "r²SCAN", "program": "dft", "energy_above_hull_meV_per_atom": 34, "magnetic_order": "none"}, "notes_on_the_results": {"notes": ["The parameters are for atoms at rest. Velocities are for the γ ray of 73 keV. The splitting has the sign of eQVzz, for the ground level's tabulated quadrupole moment Q of +751 mb (Stone, IAEA, INDC(NDS)-0833, 2021).", "By Löwdin's projections in the DFT code, Ir's d orbitals hold 8.24 electrons, and dxy + dx²−y² − (dxz + dyz)/2 − dz² is −0.13, with z along the axis of Vzz. These counts move charge from anions to cations, so they compare only between sites with like neighbours, and to about 0.03 electron. A positive imbalance makes Vzz more positive, but uneven p orbitals, which aren't counted, often outweigh it.", "The isomer shift is against Ir metal, from the density at the nucleus by a straight line that is fitted to the measured shifts of 7 sites. So few sites make the known error itself unsure, and five of them are complex ions, which we calculated in salts of our own choice."]}, "run_times": {"this_property": ["r²SCAN single point with electric field gradients (8 atoms, 2,704 k-points): 80 s on 4 vCPUs (Intel Xeon).", "r²SCAN single point with electric field gradients on a coarser k-mesh as a check (8 atoms, 1,350 k-points): 62 s on 4 vCPUs (Intel Xeon).", "r²SCAN single point (8 atoms, 676 k-points): 17 s on 4 vCPUs (AMD EPYC).", "Together these used 11 vCPU-minutes."]}}